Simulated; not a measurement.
{"formula": "SnO", "space_group": "P4/nmm", "property": "a dopant's or impurity's charge states, levels and formation energy", "of": {"defect": "S on O's site"}, "series": ["Guests on O's site in SnO (P4/nmm)", "S on O's site in different crystals"], "results": {"r²SCAN+rVV10": {"method": {"name": "r²SCAN+rVV10 supercell at one k-point, searched from several starting structures in PBEsol, corrected for its size, and set against HSE06's band edges, with the energies of the states that are stable or nearly so from a larger supercell of 100 atoms at four k-points", "program": "VASP 6.6.1 for the supercells and the alignment of the band edges, and our DFT code for the host's permittivities, gap in HSE06 and competing phases, with our own scripts for the search, the relaxations and the size correction", "known_error": "As it's run here, against 16 measured levels of s and p elements on a site (12 in Si or Ge), this method was 0.09 eV off on average, or 7% of the gap (34% at worst), where guessing mid-gap is 31% off. That passed our mark. It gave no value for 2 more. For impurities of all sorts it missed our pass mark in Ge, since it lacked over a fifth of the levels and it often mistook the change from one guest to another: 29 levels were 24% of the gap off on average, and mostly too high. The tests of the method as it's run here weren't blind: the calculation, and our rules for which values count, were refined after results on those cases had been seen, though nothing was fitted to them. Formation energies were checked only for 8 interstitial 3d metals in Si, and were 0.43 eV (16%) from measured ones on average, and mostly too low.", "formation_energies": "They are VASP's, all lowered by 0.12 eV, which is our DFT code's difference from it on single points at a charge of 0, each with its own elements. That is because VASP's PAW files here are lighter."}, "values": {"host_band_gap_in_HSE06_eV": 0.27, "stable_charges": [0], "transition_levels": [], "formation_energy_with_fermi_level_at_valence_band_top_eV": {"0": 1.53}, "formation_energy_with_fermi_level_in_mid_gap_eV": 1.53, "growth_for_these_energies": {"favours_the_defect": "most", "chemical_potentials_from_elements_at_0_K_eV": {"S": -1.04, "O": -2.93}, "in_equilibrium_with": ["the phases into which the crystal would decompose, in its place", "elemental Sn", "solid SnS from the Materials Project", "solid SnO₂ from the Materials Project"]}}, "bader_charges": {"method": "Bader's partition of r²SCAN+rVV10's density in our DFT code, on VASP's structures and spins, in units of e. They are usually much smaller than formal charges.", "by_the_cell's_charge": {"0": {"guest": -1.01, "atom_that_it_replaces": -1.33, "nearest_neighbours": [{"element": "Sn", "count": 4, "mean_charge": 1.23, "in_the_perfect_crystal": 1.33}, {"element": "O", "count": 4, "mean_charge": -1.33, "in_the_perfect_crystal": -1.33}]}}}, "second_code": {"method": "Our DFT code repeated the stable states in r²SCAN+rVV10 as single points on VASP's structures and spins, with its own PAW files and its own energies of the elements. It then searched each for a lower electronic state, with the spin free and the atoms held. The structures, the band edges, any change in a larger supercell and any hydrogen-like estimate are taken from the first calculation, so those aren't checked.", "formation_energy_from_the_elements_in_mid_gap": {"VASP_eV": 3.54, "dft_eV": 3.42, "difference_as_percent": -3.3}, "search_by_charge": {"0": "It found no state more than 0.05 eV lower."}}}, "HSE06": {"method": {"name": "HSE06 supercell at one k-point, with the atoms relaxed from where r²SCAN+rVV10 left them after a search in PBEsol, and corrected for its size, with r²SCAN+rVV10's changes of energy in a larger supercell of 100 atoms at four k-points", "program": "Our DFT code, after the semilocal runs in VASP 6.6.1, with our own scripts for the search, the relaxations and the size correction", "known_error": "As it's run here, against 18 measured levels of s and p elements on a site (13 in Si or Ge), this method was 0.08 eV off on average, or 9% of the gap (36% at worst), and mostly too high, where guessing mid-gap is 32% off. That passed our mark. For impurities of all sorts it missed our pass mark in Ge, since it lacked over a fifth of the levels and it often mistook the change from one guest to another: 30 levels were 24% of the gap off on average, and mostly too high. The tests of the method as it's run here weren't blind: the calculation, and our rules for which values count, were refined after results on those cases had been seen, though nothing was fitted to them."}, "values": {"host_band_gap_eV": 0.33, "stable_charges": [0], "transition_levels": []}}, "DD-RSH-CAM": {"method": {"name": "DD-RSH-CAM supercell at one k-point, with the atoms relaxed from where r²SCAN+rVV10 left them after a search in PBEsol, and corrected for its size, with r²SCAN+rVV10's changes of energy in a larger supercell of 100 atoms at four k-points", "program": "Our DFT code, after the semilocal runs in VASP 6.6.1, with our own scripts for the search, the relaxations and the size correction", "known_error": "As it's run here, against 16 measured levels of s and p elements on a site (13 in Si or Ge), this method was 0.10 eV off on average, or 10% of the gap (42% at worst), and mostly too high, where guessing mid-gap is 31% off. That passed our mark. It gave no value for 2 more. For impurities of all sorts it missed our pass mark in Ge, since it lacked over a fifth of the levels and it often mistook the change from one guest to another: 30 levels were 23% of the gap off on average, and mostly too high. The tests of the method as it's run here weren't blind: the calculation, and our rules for which values count, were refined after results on those cases had been seen, though nothing was fitted to them."}, "values": {"host_band_gap_eV": 0.56, "stable_charges": [0], "transition_levels": []}}}, "agreement": "The functionals r²SCAN+rVV10, HSE06 and DD-RSH-CAM agree that this defect stays neutral, with no donor or acceptor level. These results aren't independent: the hybrids start from r²SCAN+rVV10's structures and spins, or from each other's, and try no other charge, and r²SCAN+rVV10 takes HSE06's band edges.", "formation_energy_from_the_elements_in_mid_gap": {"about": "The guest comes from its element at 0 K, and any atom that it replaces returns to its own, so no compound limits their chemical potentials. The Fermi level is in the middle of HSE06's gap, and each method has its own lowest charge there. The elements have r²SCAN's structures and magnetic orders in each method, but for weak moments and moves worth under 0.05 eV, and any change that r²SCAN found in a larger supercell is added in each. Unless it's noted otherwise, the r²SCAN and rev-vdW-DF2 values are VASP's, shifted by our DFT code's difference from it on single points in r²SCAN. The HSE06 value comes from the same code and supercells as its levels, with no dispersion forces. The rev-vdW-DF2 value comes from single points in VASP on r²SCAN's structures and spins, at each charge within 0.5 eV of the lowest in r²SCAN. HSE06's and rev-vdW-DF2's formation energies haven't been checked against measurements.", "r²SCAN+rVV10": {"program": "VASP, shifted towards our DFT code", "charge": 0, "energy_eV": 3.42}, "HSE06": {"program": "our DFT code", "charge": 0, "energy_eV": 3.21, "by_charge_with_fermi_level_at_valence_band_top_eV": {"0": 3.21}}, "rev-vdW-DF2": {"program": "VASP, shifted towards our DFT code", "charge": 0, "energy_eV": 3.47}, "agreement": {"on_the_sign": "they agree", "spread_eV": 0.26, "spread_as_percent_of_the_mean_size": 8}}, "explaining_quantities": {"about": "These are for the first supercell, and the charges that came out stable, except those whose energy is only an estimate. Each functional relaxes from the last one's structure, and stops once it's predicted to gain under 8 meV more (16 in r²SCAN, after its first step), so distances may be a few hundredths of an Å off its own minimum, or still the last one's. One k-point can split bonds that should be equal, by as much as 6% for a soft centre in a narrow gap, and so a splitting of that size doesn't show a real distortion. A guest's move off its site may be false too. Orbitals are Kohn–Sham ones at the supercell's one k-point, which misses the band edges, and count from that functional's own valence-band top with no correction for the cell's charge, so they aren't transition levels. The nearest atoms needn't all be bonded.", "host_band_edges_on_r²SCAN+rVV10's_structure_with_the_mean_potentials_aligned": {"r²SCAN+rVV10": {"valence_band_top_eV": 0.0, "conduction_band_bottom_eV": 0.03}, "HSE06": {"valence_band_top_eV": -0.16, "conduction_band_bottom_eV": 0.11}}, "host_static_permittivity_in_r²SCAN_principal_values": [12.6, 22.2, 22.2], "r²SCAN+rVV10": {"moments_and_shares": "within VASP's atomic spheres", "nearest_atoms_of_the_replaced_atom_Å": {"Sn": [2.22, 2.22, 2.22, 2.22], "O": [2.68, 2.68, 2.68, 2.68]}, "by_charge": {"0": {"nearest_atoms_Å": {"Sn": [2.48, 2.49, 2.52, 2.53], "O": [2.84, 2.86, 2.89, 2.89]}, "guest_off_its_site_Å": 0.44, "largest_move_of_a_host_atom_Å": 0.49, "the_cell's_moment_μB": 0, "highest_filled_orbital": {"eV": -0.25, "percent_on_the_guest": 2}, "lowest_empty_orbital": {"eV": 1.01, "percent_on_the_guest": 0}}}}, "HSE06": {"moments_and_shares": "Hirshfeld's and Voronoi's, in our DFT code", "nearest_atoms_of_the_replaced_atom_Å": {"Sn": [2.21, 2.21, 2.21, 2.21], "O": [2.68, 2.68, 2.68, 2.68]}, "by_charge": {"0": {"nearest_atoms_Å": {"Sn": [2.49, 2.49, 2.52, 2.52], "O": [2.84, 2.86, 2.89, 2.89]}, "guest_off_its_site_Å": 0.41, "largest_move_of_a_host_atom_Å": 0.49, "the_cell's_moment_μB": 0, "highest_filled_orbital": {"eV": -0.29, "percent_on_the_guest": 3}, "lowest_empty_orbital": {"eV": 1.39, "percent_on_the_guest": 1}}}}, "DD-RSH-CAM": {"moments_and_shares": "Hirshfeld's and Voronoi's, in our DFT code", "nearest_atoms_of_the_replaced_atom_Å": {"Sn": [2.2, 2.2, 2.2, 2.2], "O": [2.68, 2.68, 2.68, 2.68]}, "by_charge": {"0": {"nearest_atoms_Å": {"Sn": [2.51, 2.51, 2.53, 2.53], "O": [2.84, 2.87, 2.89, 2.9]}, "guest_off_its_site_Å": 0.34, "largest_move_of_a_host_atom_Å": 0.48, "the_cell's_moment_μB": 0, "highest_filled_orbital": {"eV": -0.26, "percent_on_the_guest": 3}, "lowest_empty_orbital": {"eV": 1.62, "percent_on_the_guest": 1}}}}}, "structure": {"host": {"relaxed_in": "r²SCAN+rVV10", "relaxed_by": "our DFT code", "origin_choice": 2, "cell": {"a": 3.795, "c": 4.767}, "sites": [["Sn", "2c", 0.25, 0.25, 0.2403], ["O", "2a", 0.75, 0.25, 0]], "starting_structure": "a measured one from the Crystallography Open Database"}, "defect_in_r²SCAN+rVV10": {"supercell_vectors_Å": [[7.589, -3.795, 4.767], [3.795, 7.589, -4.767], [-3.795, 7.589, 4.767]], "the_16_nearest_atoms_from_the_guest_by_charge_Å": {"0": [["Sn", 2.38, 0.03, 0.72], ["Sn", -2.36, -0.01, 0.79], ["Sn", -0.03, 1.97, -1.58], ["Sn", -0.01, -1.97, -1.59], ["O", -2.08, 1.9, -0.41], ["O", 2.09, -1.9, -0.46], ["O", -2.08, -1.94, -0.5], ["O", 2.07, 1.95, -0.54], ["Sn", -0.02, -1.83, 3.18], ["Sn", -0.06, 1.88, 3.18], ["O", -0.01, -3.71, -0.38], ["O", -0.03, 3.72, -0.37], ["O", -3.95, 0.0, -0.64], ["O", 3.95, -0.02, -0.73], ["Sn", 1.94, -3.74, 0.73], ["Sn", -1.96, -3.75, 0.71]]}}}, "notes": {"on all the methods": ["Charges from +2 to −2 were calculated, in a supercell of 48 atoms whose images lie 9.7 Å apart. There, at one mean-value k-point, away from Γ, VASP relaxed 20 defect structures with PBEsol, and then, with r²SCAN+rVV10, the best at each charge that the defect held. A relaxation stops, often at its first step in the second functional, once it is predicted to gain under 4 meV more in the first or 8 meV in the second (16 after its first step), and that gain is counted. One that runs out of steps may have up to 50 meV left. The size correction (after Kumagai and Oba) uses a static permittivity of 13 to 22 by axis. That permittivity may not be converged. Of the structures in PBEsol, 4 began from random distortions, at a charge of 0. Where PBEsol left other forms near the best there, the lowest few were relaxed in r²SCAN+rVV10 too. That stage found no clearly lower state that is counted.", "An electron that might trap itself beside it wasn't sought.", "Only the nearest neighbours are listed, so longer bonds may be left out.", "Every value leaves out spin–orbit coupling.", "The host was relaxed with its symmetry kept. On a coarser k-mesh that both codes took, VASP's gap with the supercell's PAW files differs from our DFT code's in HSE06 by +0.017 eV (+6.2%), and in DD-RSH-CAM by +0.030 eV (+8.4%).", "DD-RSH-CAM's share of exact exchange comes from the electronic permittivity in r²SCAN, and wasn't made self-consistent. Fitted to the screening in the random-phase approximation on r²SCAN's bands, its inverse range is 1.30 Å⁻¹.", "The search can still miss a lower structure. In 91 settled defects of a random sample, twelve further random starting structures at each charge that they held lowered the least energy at some Fermi level by over 0.1 eV in 11, in r²SCAN's first supercell. The median of those falls was 0.4 eV (17% of the gap), and the largest 1.9 eV. Counting unstable charges too, 27 of 424 states fell by over 0.1 eV. This record's values include no such further random structures.", "To scale any error here, 0.1 eV is 37% of this crystal's gap in HSE06. The tests and other runs of ours that the methods' notes cite mostly used earlier builds of the programs."], "on r²SCAN+rVV10": ["Aligned by the mean electrostatic potential, HSE06's valence-band top lies 0.16 eV below r²SCAN+rVV10's, and its conduction-band bottom 0.08 eV above r²SCAN+rVV10's, whose gap is 0.03 eV with the supercell's settings. Since its bands meet or nearly do, r²SCAN+rVV10's edges needn't be the same states as HSE06's, so whatever rests on them is rough. Unless it is said below, a deep level stays put while those edges move, so its depth changes by that edge's shift.", "With r²SCAN+rVV10, VASP also relaxed the states that are stable or nearly so in a larger supercell, of 100 atoms whose images lie 12.3 Å apart, and corrected them likewise. That changed their energies by −0.03 eV at 0. In that cell they and the perfect crystal were last relaxed with four k-points in place of one, which by itself changed their energies by up to 0.01 eV. The results include those changes, while the structures are the first cell's. Any other charge takes the change of the nearest one that was repeated. Counting from the valence-band top, the first cell alone gave no level in the gap.", "The defect is neutral at every Fermi level, with no level in the gap.", "At a charge of 0, it has 4 Sn at 2.48 to 2.53 Å and 4 O at 2.84 to 2.89 Å, where O had 4 Sn at 2.22 Å and 4 O at 2.68 Å, and lies 0.4 Å off the site.", "These energies put the crystal 40 meV per atom above its competing phases of other formulas, so it is taken as level with them, which narrows the chemical potentials' range or fixes them.", "With the Fermi level at the valence-band top, the formation energy is 3.95 eV at a charge of −2. By these runs that charge is never stable, and in a larger cell the defect may not keep it.", "O₂ is taken as no richer than at 1000 K and 1 bar, and all else is at 0 K.", "The chemical potentials rest on energies at 0 K in r²SCAN+rVV10, by our DFT code, of the elements, the host and any competing phases, each relaxed within its symmetry and searched for lower magnetic states in small cells. Those phases were picked from lists of known and predicted crystals by earlier calculations and learned potentials' estimates, so one may have been missed. Unmeasured cells that seem to be only the host with a little of the guest weren't counted."], "on HSE06": ["Our DFT code then relaxed the perfect cell and two of the defect's structures in HSE06, on the same lattice but without dispersion forces. The perfect cell's atoms moved by up to 0.02 Å, which gained 0.05 eV, and the defect's structures were given the same moves beforehand. The valence-band top and the gap of 0.33 eV are HSE06's by our DFT code for the crystal's own cell, whose atoms were relaxed likewise, but on a k-mesh and with its symmetry kept. That widened the gap by 0.06 eV.", "At each structure's end our DFT code searched for a lower electronic state, with the net spin free. The atoms were held in that search, so it can miss a state that is lower only once they have moved. For the states that count it found none more than 0.03 eV lower.", "With r²SCAN+rVV10, VASP also relaxed the states that are stable or nearly so in a larger supercell, of 100 atoms whose images lie 12.3 Å apart, and corrected them likewise. That changed their energies by −0.03 eV at 0. In that cell they and the perfect crystal were last relaxed with four k-points in place of one, which by itself changed their energies by up to 0.01 eV. HSE06 wasn't run in that cell, and its energies at those charges are given the same changes. Any other charge takes the change of the nearest one that was repeated.", "The defect is neutral at every Fermi level, with no level found in the gap. No positive state was found to be stable in the gap. No negative state was found to be stable in the gap.", "Counting from the valence-band top, the study from r²SCAN+rVV10's energies, in HSE06's gap of 0.27 eV on r²SCAN's structure, has no level in the gap.", "At a charge of 0, it has 4 Sn at 2.49 to 2.52 Å and 4 O at 2.84 to 2.89 Å, where O had 4 Sn at 2.21 Å and 4 O at 2.68 Å, and lies 0.4 Å off the site.", "The defect's own relaxation in HSE06 gained 0.02 eV at 0 and 0.02 eV at −2."], "on DD-RSH-CAM": ["Our DFT code then relaxed the perfect cell and two of the defect's structures in DD-RSH-CAM, on the same lattice but without dispersion forces. The perfect cell's atoms moved by up to 0.03 Å, which gained 0.26 eV, and the defect's structures were given the same moves beforehand. The valence-band top and the gap of 0.56 eV are DD-RSH-CAM's by our DFT code for the crystal's own cell, whose atoms were relaxed likewise, but on a k-mesh and with its symmetry kept. That widened the gap by 0.20 eV. DD-RSH-CAM's share of exact exchange falls from 100% at short range to 13% at long range, which is the inverse of the crystal's electronic permittivity, and is half way between at 0.4 Å.", "At each structure's end our DFT code searched for a lower electronic state, with the net spin free. The atoms were held in that search, so it can miss a state that is lower only once they have moved. For the states that count it found none more than 0.03 eV lower.", "With r²SCAN+rVV10, VASP also relaxed the states that are stable or nearly so in a larger supercell, of 100 atoms whose images lie 12.3 Å apart, and corrected them likewise. That changed their energies by −0.03 eV at 0. In that cell they and the perfect crystal were last relaxed with four k-points in place of one, which by itself changed their energies by up to 0.01 eV. DD-RSH-CAM wasn't run in that cell, and its energies at those charges are given the same changes. Any other charge takes the change of the nearest one that was repeated.", "The defect is neutral at every Fermi level, with no level found in the gap. No positive state was found to be stable in the gap. No negative state was found to be stable in the gap.", "Counting from the valence-band top, the study from r²SCAN+rVV10's energies, in HSE06's gap of 0.3 eV, has no level in the gap.", "At a charge of 0, it has 4 Sn at 2.52 Å and 4 O at 2.84 to 2.90 Å, where O had 4 Sn at 2.20 Å and 4 O at 2.68 Å, and lies 0.3 Å off the site.", "The defect's own relaxation in DD-RSH-CAM gained 0.05 eV at 0 and 0.05 eV at −2.", "In our tests on oxides of Zn, Cd or main-group metals, DD-RSH-CAM's gap was usually wider than the measured one, in nine of them by 0.7 eV on average. So this gap may be too wide, and levels may lie nearer one edge or both than is given."]}, "run_times": ["HSE06 single point, with a search for lower states, in our DFT code (48 atoms): 163 s on 8 vCPUs (AMD EPYC).", "HSE06 relaxation, with a search for lower states, in our DFT code, 3 runs (48 atoms): 127 to 623 s each on 8 vCPUs (AMD EPYC, Intel Xeon).", "HSE06 band edges of the host in our DFT code (4 atoms): 5 s on 16 vCPUs (AMD EPYC).", "HSE06 relaxation of the host's own cell in our DFT code (4 atoms): 30 s on 8 vCPUs (Intel Xeon).", "HSE06 band edges of the host in our DFT code (4 atoms): 15 s on 8 vCPUs (AMD EPYC).", "DD-RSH-CAM single point, with a search for lower states, in our DFT code (48 atoms): 249 s on 8 vCPUs (AMD EPYC).", "DD-RSH-CAM relaxation, with a search for lower states, in our DFT code, 3 runs (48 atoms): 233 to 497 s each on 8 vCPUs (AMD EPYC, Intel Xeon).", "DD-RSH-CAM band edges of the host in our DFT code (4 atoms): 12 s on 16 vCPUs (AMD EPYC).", "DD-RSH-CAM relaxation of the host's own cell in our DFT code (4 atoms): 20 s on 8 vCPUs (AMD EPYC).", "DD-RSH-CAM band edges of the host in our DFT code (4 atoms): 45 s on 8 vCPUs (Intel Xeon).", "HSE06 single point of a reference in our DFT code, 2 runs (2 to 32 atoms): 10 to 114 s each on 8 vCPUs (AMD EPYC).", "r²SCAN+rVV10 single point, with a search for lower states, in our DFT code, 2 runs (48 atoms): 29 s each on 8 vCPUs (AMD EPYC).", "r²SCAN+rVV10 single point of a reference in our DFT code, 2 runs (2 to 32 atoms): 8 to 19 s each on 8 vCPUs (AMD EPYC)."]}